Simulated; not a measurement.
{"formula": "Cs2RbBiCl6", "space_group": "P2_1/c", "property": "Bader charges", "method": {"name": "r²SCAN+rVV10, with Bader's analysis of the density", "program": "our DFT code", "known_error": "In our tests on over 100 crystals, our DFT code's and VASP's mean charges of an element differed by 0.01 e in the median, and by about 0.3 e at most, in perchlorates, where our DFT code's match a calculation with all the electrons."}, "notes": ["A Bader charge is not an oxidation state: in a salt it's usually smaller, and in an alloy it also counts how the atoms share the space.", "Our own script averages the atoms' charges, and gives any maximum of the density on a bond between two like atoms of a non-metal or metalloid to those atoms.", "The values leave out spin–orbit coupling.", "The remaining notes are on the crystal's structure and ground state.", "Without spin–orbit coupling, the gap in r²SCAN+rVV10 of a compound of Pb, Bi or Po can be far wider than the real one, as it is in PbTe and Bi₂Te₃.", "With spin–orbit coupling a gap in r²SCAN+rVV10 is usually too narrow, so it needn't be nearer the real one than the gap without."], "caution": "The crystal's structure or ground state is in some doubt; see the notes after the results.", "values": {"mean_charges_e": {"Cs": 0.88, "Rb": 0.86, "Bi": 1.77, "Cl": -0.73}, "mean_basin_volumes_Å3": {"Cs": 39.9, "Rb": 27.3, "Bi": 20.0, "Cl": 37.0}}, "structure": {"cell": {"a": 7.621, "b": 8.342, "c": 13.735, "beta": 124.2}, "sites": [["Cs", "4e", 0.2802, 0.0752, 0.7519], ["Rb", "2a", 0, 0, 0], ["Bi", "2d", 0.5, 0, 0.5], ["Cl", "4e", 0.1834, 0.0229, 0.2689], ["Cl", "4e", 0.2431, 0.671, 0.0399], ["Cl", "4e", 0.3791, 0.219, 0.0459]], "relaxed_in": "r²SCAN+rVV10", "starting_structure": "a calculated one from the Alexandria database"}, "ground_state": {"method": "r²SCAN+rVV10", "program": "our DFT code", "energy_above_hull_meV_per_atom": 21, "magnetic_order": "none"}, "notes_on_the_results": {"notes": ["The basins leave out 3% of the cell, where the density is under 0.001 electrons per bohr³.", "The remaining notes are on the crystal's structure and ground state.", "Learned potentials relaxed some other structures of this formula and put them higher, and DFT didn't calculate them, so one may still be lower."]}, "run_times": {"this_property": ["Our DFT code, r²SCAN+rVV10 single point with Bader charges (20 atoms, 60 k-points): 22 s on 16 vCPUs (Intel Xeon)."]}}